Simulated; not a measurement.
{"formula": "Rh2FeSi", "space_group": "Cmcm", "property": "optical response and colour of a metal", "method": {"name": "r²SCAN", "program": "dft", "known_error": "In our tests on 21 metals, its reflectance near 633 nm missed the measured one by 4 percentage points in the median, but by 19 to 28 in copper, TiN and AuAl₂, and in an earlier test by 38 in VN."}, "notes": ["The spectrum is that of independent particles, without local fields or spin–orbit coupling. The free electrons' damping isn't calculated, but taken as 0.1 eV. The transitions between bands are smeared by 0.1 eV, and their lifetimes, which would smooth peaks and dips, are left out.", "A reflectance is a flat surface's at normal incidence, and the colour is that of its mirror reflection in daylight. They and ε are means over polarisations. The film is free-standing and has that mean ε, and the sunlight is AM1.5G. The sphere is far smaller than the wavelength, and a value for a range is a mean over photon energy.", "These are the figures of the magnetic order that is given, and can change much with that order. The plasma energy and colour can be far off if the moments are false.", "The lowest plasmon is taken as the first energy at which ε₁ rises through zero with an ε₂ under 2, or under 5 if that zero is sharp. The strongest peak of energy loss can lie far higher. Over 8 eV ε₁ often grazes zero, so the plasmon can be many eV wide, and another zero could have counted. Its energy hasn't been tested against measurement.", "The remaining notes are on the crystal's structure and ground state.", "r²SCAN puts the magnetic metals Cr, Fe and Co too low in energy beside many of their compounds, so one that has been made can seem unstable, most of all where that element is among its competing phases.", "r²SCAN can give a metal moments that are too large, or that the real one lacks, and can choose the wrong order."], "caution": "The crystal's structure or ground state is in some doubt; see the notes after the results.", "structure": {"cell": {"a": 2.852, "b": 10.611, "c": 6.994}, "sites": [["Rh", "8f", 0, 0.13, 0.0372], ["Fe", "4c", 0, 0.474, 0.25], ["Si", "4c", 0, 0.7494, 0.25]], "relaxed_in": "r²SCAN", "starting_structure": "a calculated one from the Alexandria database"}, "values": {"unscreened_plasma_energy_of_free_electrons_eV": 4.46, "least_unscreened_plasma_energy_over_polarisations_eV": 3.4, "polarisation_of_plasmon_and_onset": "along a", "lowest_plasmon_eV": 21.06, "interband_onset_eV": null, "reflectance_percent": {"450 nm": 50, "550 nm": 52, "633 nm": 53, "650 nm": 53}, "permittivity_at_633_nm": {"ε1": 3.5, "ε2": 22}, "interband_ε2": {"0.5 eV": 36, "0.75 eV": 27, "1 eV": 24, "1.25 eV": 29, "1.5 eV": 27, "2 eV": 22, "3 eV": 16, "5 eV": 8.0}, "colour_CIELAB": {"L*": 78, "a*": 0, "b*": 2, "C*": 2}, "sunlight_absorbed_by_an_opaque_piece_percent": 44, "daylight_through_a_10_nm_film_percent": 21, "width_of_hyperbolic_range_eV": 0.0, "absorption_of_a_small_sphere_in_water_um2_per_um3": {"400 to 700 nm": 13, "700 to 1350 nm": 4.9}, "mean_interband_ε2_from_800_to_2500_nm": 28}, "ground_state": {"method": "r²SCAN", "program": "dft", "energy_above_hull_meV_per_atom": 76, "magnetic_order": "ferromagnetic", "kind_of_order_is_decided_in_this_method": false}, "notes_on_the_results": {"notes": ["The free electrons' plasma energy is 4.46 eV (5.4 along a, 3.4 along b and 4.3 along c). The plasmon is given for light polarised along a, where the crystal conducts best. That polarisation's ε₁ first rises through zero at 1.61 eV, but with an ε₂ of 19 that is too damped to count as a plasmon. The lowest zero that is sharp, or has little loss, is the plasmon at 21.06 eV.", "Up to 8 eV, the mean ε₂ of the transitions between bands has a local peak of 30 at 1.4 eV. For light polarised along a, the ε₂ of the transitions between bands is already over 1 at 0.3 eV, the lowest energy that is looked at, so no onset is given. A clear window, in which it stays under 1 just above the plasmon, is looked for only where the plasmon lies under 5 eV.", "At 633 nm, depending on the polarisation, it reflects 50% along a, 50% along b and 57% along c, a contrast of 7 points.", "The absorption of a small sphere of it in water has no strong, clear peak between 0.5 and 5 eV, but rises to 59 μm² per μm³ by 5 eV. The sphere's plasmon needs ε₁ near −3.5 and a small ε₂.", "From 4.42 eV to 7.63 eV, ε₁ is negative for one polarisation and positive for another, and that is the widest of several such stretches. But to count as hyperbolic it has to be larger in size than ε₂ in both, and no such range is 0.05 eV wide. Within that stretch it comes nearest at 5.72 eV, where ε is 1.1 + 5.2i along a, 0.75 + 7.5i along b and −1.6 + 7.5i along c.", "The remaining notes are on the crystal's structure and ground state.", "Another structure of this formula, one built by analogy with a form of Rh₂FeSn, in space group I4/mmm, lies 26 meV per atom below the crystal.", "The magnetic order is undecided, since the lowest states are too close to rank with confidence."]}, "run_times": {"this_property": ["r²SCAN single point with independent-particle optics (8 atoms, 864 k-points, 124 bands, k·p interpolation between the k-points, spin-polarised): 97 s on 16 vCPUs (Intel Xeon)."]}}